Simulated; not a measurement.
{"formula": "MgMn3Pd4", "space_group": "Fmmm", "property": "magnetic ground state among collinear orders", "method": {"name": "r²SCAN", "program": "dft", "known_error": "On metals of V to Ni other than oxides and halides in our tests, it told rightly whether a magnet has a net moment or is an antiferromagnet in 82 of 96, made strong magnets' net moments 14% too large on average, and gave moments to 13 of 22 that have no magnetic order. Its competing phases and elements may have used any of our builds. Put on one zero, their energies agreed within 0.13 meV per atom in nine of ten, but about one magnetic run in fifty ended in another state."}, "notes": ["The moments are spins alone, and a site's is that within a sphere whose radius is about 0.4 of its atom's shortest bond.", "A label such as Mn1 counts that element's sites, in the structure's order.", "Plain r²SCAN's moments in the antiferromagnetic metals that we tested were about right where the measured ones are large, but 1 to 2 μB too high where those are about 2 μB or less. Plain r²SCAN also gives moments, small or large, to many metals that have no magnetic order.", "r²SCAN's large moments on Mn made several metals' volumes over 5% too large in our tests."], "caution": "Some of these results are doubtful; see the notes after them.", "structure": {"cell": {"a": 5.828, "b": 7.078, "c": 11.622}, "sites": [["Mg", "4a", 0, 0, 0], ["Mn", "4b", 0, 0, 0.5], ["Mn", "8i", 0, 0, 0.2534], ["Pd", "16j", 0.25, 0.25, 0.1263]], "relaxed_in": "r²SCAN", "starting_structure": "a calculated one from the Alexandria database"}, "values": {"magnetic_order": "antiferromagnetic", "kind_of_order_is_decided_in_this_method": true, "net_moment_μB_per_formula_unit": 0.0, "site_moments_μB": {"Mg": [0.03, -0.03], "Mn1": [4.16, -4.16], "Mn2": [4.13, -4.13]}, "list_of_orders": [{"order": "the ground state's order (spins opposed in all of the Mn1–Mn2 pairs at 2.87 Å and half of the Mn2–Mn2 pairs at 3.24 Å)", "energy_meV_per_magnetic_atom": -72}, {"order": "spins opposed in all of the Mn1–Mn2 pairs at 2.87 Å and none of the Mn2–Mn2 pairs at 3.24 Å", "energy_meV_per_magnetic_atom": -33}, {"order": "spins opposed in all of the Mn1–Mn2 pairs at 2.87 Å and all of the Mn2–Mn2 pairs at 3.24 Å", "energy_meV_per_magnetic_atom": -25}, {"order": "parallel spins", "energy_meV_per_magnetic_atom": 0}]}, "ground_state": {"method": "r²SCAN", "program": "dft", "energy_above_hull_meV_per_atom": 21}, "notes_on_the_results": {"notes": ["By their coarse meshes of k-points, the list's energies can be several meV off.", "The crystal's relaxation began in space group I4/mmm with 8 atoms in the primitive cell, and didn't keep that symmetry.", "Spins are opposed in all of the Mn1–Mn2 pairs at 2.87 Å and in all of the Mn2–Mn2 pairs at 2.92 Å. The spins form alternating (102) layers, 2.1 Å apart. In the usual tetragonal axes of the undistorted crystal, they are (114) layers.", "This is the lowest state found from 20 collinear starts. The list's distances and energies, per Mn, are from rougher runs with fewer k-points, on one structure from earlier in the search, far from the final one. With the two compared states relaxed and with the full k-points, this state lies 102 meV per Mn below parallel spins. The list leaves out further states, from +23 up."]}}